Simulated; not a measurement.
{"formula": "CoBe3", "space_group": "I4/mmm", "property": "relaxed structure and formation energy", "method": {"name": "r²SCAN", "program": "dft", "known_error": "On magnetic metals in our tests, it missed measured formation enthalpies by 0.08 eV per atom and volumes by 2% on average. Its competing phases and elements may have used any of our builds. Put on one zero, their energies agreed within 0.13 meV per atom in nine of ten, but about one magnetic run in fifty ended in another state."}, "notes": ["A learned potential took the relaxation's first steps, and DFT finished it. No distortion of lower symmetry was looked for, except any that an order of spins or orbitals brings, so the crystal may be unstable against one.", "The hull is built from a list of measured and predicted phases of these elements, in the same method. Most of those were relaxed by a learned potential and then loosely by DFT, which in a few left the potential's cell as it was.", "In our tests the cohesive energies of 22 transition metals missed by 0.4 eV per atom on average, and a compound carries its elements' errors in proportion.", "The states at the Fermi level are averaged over about 0.1 eV.", "A label such as Be1 counts that element's sites, in the structure's order.", "The formation energy is relative to ferromagnetic fcc Co (lower in r²SCAN than its usual form) and hcp Be.", "The relaxed crystal is itself among the listed phases, one from the Materials Project.", "r²SCAN puts the magnetic metals Cr, Fe and Co too low in energy beside many of their compounds, so one that has been made can seem unstable, most of all where that element is among its competing phases. In our tests, the formation energies of CoSb, Co₂P, Zr₂Co, HfCo₂, FeGe, FeSi and Cr₃Si lay about 0.1 to 0.2 eV per atom above measured ones, but those of Pt's alloys with Cr or Fe (CrPt₃, FePt, FePt₃ and Fe₃Pt) lay about as far below.", "r²SCAN can give a metal moments that are too large, or that the real one lacks, and can choose the wrong order."], "values": {"formation_energy_eV_per_atom": -0.224, "energy_above_hull_meV_per_atom": 0, "cohesive_energy_eV_per_atom": 4.25, "band_gap_eV": 0.0, "states_at_fermi_level_per_eV_per_atom": 0.1, "unenhanced_sommerfeld_coefficient_mJ_per_K2_per_mol_of_atoms": 0.22, "density_g_per_cm3": 4.29, "volume_Å3_per_atom": 8.32, "magnetic_order": "ferromagnetic", "kind_of_order_is_decided_in_this_method": true, "net_moment_μB_per_formula_unit": 1.0, "dimensions_of_bonding": 3, "is_polar": false, "nearest_neighbours_Å": {"Be–Be": 2.18, "Co–Be": 2.18}, "neighbours": {"Co": "12 Be (4 at 2.18 and 8 at 2.33 Å) [cuboctahedron]", "Be1": "4 Co at 2.18 Å and 8 Be at 2.33 Å [cuboctahedron]", "Be2": "8 Be (4 at 2.18 and 4 at 2.33 Å) and 4 Co at 2.33 Å [cuboctahedron]"}, "shortest_distances_of_other_pairs_Å": {"Co–Co": 3.09}, "lowest_mixture_of_other_formulas": [{"formula": "CoBe2", "space_group": "Cmcm", "share_of_atoms": 0.536, "formation_energy_eV_per_atom": -0.218, "structure_is_from": "Alexandria"}, {"formula": "Co2Be11", "space_group": "I-43m", "share_of_atoms": 0.464, "formation_energy_eV_per_atom": -0.141, "structure_is_by_analogy": true}], "energy_above_that_mixture_meV_per_atom": -42}, "structure": {"cell": {"a": 3.087, "c": 6.984}, "sites": [["Co", "2a", 0, 0, 0], ["Be", "2b", 0, 0, 0.5], ["Be", "4d", 0, 0.5, 0.25]], "relaxed_in": "r²SCAN", "before_relaxation": {"source": "a calculated one from the Materials Project", "space_group": "I4/mmm", "cell": {"a": 3.092, "c": 6.988}, "sites": [["Co", "2a", 0, 0, 0], ["Be", "2b", 0, 0, 0.5], ["Be", "4d", 0, 0.5, 0.25]]}}, "notes_on_the_results": {"notes": ["Another structure of this formula, one from OQMD in space group Pmmn, lies 15 meV per atom above the crystal."]}, "run_times": {"relaxation_and_ground_state": ["r²SCAN single point (4 atoms, 256 k-points, spin-polarised): 4 s on 4 vCPUs (AMD EPYC 9R45).", "r²SCAN relaxation, 8 runs: from 4 s (4 atoms, 1,152 k-points, 6 steps) to 33 s (4 atoms, 6,912 k-points, spin-polarised, 6 steps) on 4 vCPUs, summing to 2.4 min.", "r²SCAN single point, 7 runs (light settings): from 5 s (4 atoms, 972 k-points) to 15 s (16 atoms, 243 k-points, spin-polarised) on 4 vCPUs (Intel Xeon), summing to 69 s.", "r²SCAN single point, 4 runs (spin-polarised): from 4 s (16 atoms, 256 k-points, light settings) to 9 s (8 atoms, 3,456 k-points) on 16 vCPUs, summing to 26 s.", "r²SCAN single point with band energies, 3 runs (4 atoms, 6,912 k-points, spin-polarised): from 10 s (bands at 30 k-points) to 27 s (bands at 40 k-points) on 4 vCPUs, summing to 52 s.", "Together these used 25 vCPU-minutes."]}}